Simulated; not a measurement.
{"formula": "Zr3CBiN", "space_group": "P-3m1", "property": "plasma frequency and Fermi velocity", "method": {"name": "r²SCAN", "program": "The DFT code and BoltzTraP2 26.3.1", "known_error": "In our tests on 28 metals, its plasma frequencies missed the measured ones by 13% in the median and were mostly too high, most of all in the magnets Fe and FeSn, at 1.7 and 2.6 times the measured."}, "notes": ["BoltzTraP2 interpolated the bands from 347 irreducible k-points. The sums over the Fermi surface are at 300 K, without spin–orbit coupling. The plasma frequency is Drude's, unscreened. All electrons are taken to have one mean free path λ, which isn't calculated. Correlations that make electrons heavier are left out."], "values": {"plasma_frequency_eV": 4.77, "rms_fermi_velocity_1e5_m_per_s": 5.77, "resistivity_times_mean_free_path_1e-16_ohm_m2": 13.5, "lowest_plasma_frequency_eV": 3.24, "highest_plasma_frequency_eV": 5.38, "resistivity_times_mean_free_path_along_best_axis_1e-16_ohm_m2": 10.8, "resistivity_times_mean_free_path_along_worst_axis_1e-16_ohm_m2": 26.9}, "structure": {"cell": {"a": 3.396, "c": 19.703}, "sites": [["Zr", "1a", 0, 0, 0], ["Zr", "1b", 0, 0, 0.5], ["Zr", "2d", "1/3", "2/3", 0.1247], ["Zr", "2d", "1/3", "2/3", 0.3707], ["C", "2d", "1/3", "2/3", 0.571], ["Bi", "2c", 0, 0, 0.2467], ["N", "2d", "1/3", "2/3", 0.9347]], "relaxed_in": "r²SCAN", "starting_structure": "a calculated one from the Open Quantum Materials Database"}, "ground_state": {"method": "r²SCAN", "program": "dft", "energy_above_hull_meV_per_atom": 110, "magnetic_order": "none"}, "notes_on_the_results": {"notes": ["The plasma frequency is 5.38 eV in the ab plane and 3.24 along c, with a root mean square of 4.77. On their own k-mesh, these sums have 0.43 states per eV and atom at the Fermi level.", "The resistivity times λ is 10.8 × 10⁻¹⁶ Ω m² in the ab plane and 26.9 along c, with a harmonic mean of 13.5."]}, "run_times": {"this_property": ["r²SCAN single point with band energies (12 atoms, 288 k-points, bands at 48 k-points): 19 s on 4 vCPUs (AMD EPYC).", "r²SCAN single point with band energies, 4 runs (12 atoms, 288 k-points): from 11 s (bands at 150 k-points) to 22 s (bands at 320 k-points) on 16 vCPUs (AMD EPYC), summing to 66 s.", "BoltzTraP2, band interpolation and Boltzmann transport, 3 runs (12 atoms): from 8 s (9 bands, 48 irreducible k-points) to 10 s (9 bands, 347 irreducible k-points) on 4 vCPUs (AMD EPYC), summing to 28 s.", "Together these used 21 vCPU-minutes."]}}